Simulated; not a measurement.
{"formula": "HgCr2Se4", "space_group": "Fd-3m", "property": "Bader charges", "method": {"name": "r²SCAN, with Bader's analysis of the density", "program": "our DFT code", "known_error": "In our tests on over 100 crystals, our DFT code's and VASP's mean charges of an element differed by 0.01 e in the median, and by about 0.3 e at most, in perchlorates, where our DFT code's match a calculation with all the electrons."}, "notes": ["A Bader charge is not an oxidation state: in a salt it's usually smaller, and in an alloy it also counts how the atoms share the space.", "Our own script averages the atoms' charges, and gives any maximum of the density on a bond between two like atoms of a non-metal or metalloid to those atoms.", "Electrons between the atoms, as in an electride, count as an atom's unless the density has a maximum there.", "The values leave out spin–orbit coupling.", "The remaining notes are on the crystal's structure and ground state.", "r²SCAN can give a metal moments that are too large, or that the real one lacks, and can choose the wrong order."], "caution": "The crystal's structure or ground state is in some doubt; see the notes after the results.", "values": {"mean_charges_e": {"Hg": 0.45, "Cr": 1.28, "Se": -0.75}, "mean_basin_volumes_Å3": {"Hg": 26.3, "Cr": 11.0, "Se": 27.6}}, "structure": {"origin_choice": 2, "cell": {"a": 10.828}, "sites": [["Hg", "8a", 0.125, 0.125, 0.125], ["Cr", "16d", 0.5, 0.5, 0.5], ["Se", "32e", 0.2654, 0.2654, 0.2654]], "relaxed_in": "r²SCAN", "starting_structure": "a calculated one from the Materials Project"}, "ground_state": {"method": "r²SCAN", "program": "our DFT code", "energy_above_hull_meV_per_atom": 0, "magnetic_order": "ferromagnetic"}, "notes_on_the_results": {"notes": ["The remaining notes are on the crystal's structure and ground state.", "The gap depends on the magnetic order: on the k-points of the final runs in r²SCAN, an order with opposed spins at +17.2 meV per Cr has a gap of about 0.7 eV, where the given order has none.", "The ground state's bands, in r²SCAN, touch or overlap only slightly, and that functional can close a real gap."]}, "run_times": {"this_property": ["Our DFT code, r²SCAN single point with Bader charges (14 atoms, 8×8×8 k-mesh, spin-polarised): 36 s on 16 vCPUs (AMD EPYC)."]}}